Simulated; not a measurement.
{"formula": "As2O5", "space_group": "P2_12_12_1", "property": "point defect", "of": {"defect": "interstitial As"}, "method": {"name": "r²SCAN supercell at one k-point, searched from several starting structures in PBEsol, corrected for its size, and set against HSE06's band edges", "program": "VASP 6.6.1, with our DFT code for the band edges and the permittivity, and pydefect 0.10.1 for the correction"}, "notes": ["Charges from +3 to +1 were calculated, in a supercell of 84 atoms whose images lie 9.7 Å apart. There, at one mean-value k-point, away from Γ, VASP relaxed 15 defect structures with PBEsol, and then, with r²SCAN, the best at each charge that the defect held. A relaxation stops, often at its first step in the second functional, once it is predicted to gain under 4 meV more in the first or 8 meV in the second, and that gain is counted. One that runs out of steps may have up to 50 meV left. The size correction (after Kumagai and Oba) uses a static permittivity of 7.9 to 10.5 by axis.", "The remaining notes are on the crystal's structure and ground state.", "The gap in r²SCAN is typically 20 to 30% too narrow, by our tests."], "caution": "Some of these results are doubtful; see the notes after them.", "values": {"host_band_gap_eV": 3.77, "stable_charges": null, "transition_levels": [{"charges": "+3/+2", "above_valence_band_eV": null, "below_conduction_band_eV": null}, {"charges": "+2/+1", "above_valence_band_eV": null, "below_conduction_band_eV": null}, {"charges": "+1/0", "above_valence_band_eV": 3.7, "below_conduction_band_eV": 0.07, "kind": "shallow donor"}], "formation_energy_with_fermi_level_at_valence_band_top_eV": {"+3": -3.85, "+2": null, "+1": 1.1, "0": 4.79}, "formation_energy_with_fermi_level_in_mid_gap_eV": null, "growth_for_these_energies": {"chemical_potentials_from_elements_at_0_K_eV": {"As": -1.65}, "in_equilibrium_with": ["solid AsO₂ from the Materials Project"]}, "unpaired_electrons": {"+3": 0, "+2": 1, "+1": 0}}, "structure": {"cell": {"a": 4.643, "b": 8.49, "c": 8.692}, "sites": [["As", "4a", 0.1156, 0.0326, 0.284], ["As", "4a", 0.1221, 0.6528, 0.902], ["O", "4a", 0.0492, 0.0049, 0.4748], ["O", "4a", 0.0965, 0.3161, 0.5408], ["O", "4a", 0.1392, 0.1088, 0.7538], ["O", "4a", 0.1755, 0.52, 0.3306], ["O", "4a", 0.2109, 0.2233, 0.2525]], "relaxed_in": "r²SCAN", "starting_structure": "a measured one from the Crystallography Open Database"}, "ground_state": {"method": "r²SCAN", "program": "our DFT code", "energy_above_hull_meV_per_atom": 0, "magnetic_order": "none"}, "notes_on_the_results": {"notes": ["Aligned by the mean electrostatic potential, HSE06's valence-band top lies 0.91 eV below r²SCAN's, and its conduction-band bottom 0.38 eV above r²SCAN's, whose gap is 2.48 eV with the supercell's settings. Unless it is said below, a deep level stays put while those edges move, so its depth changes by that edge's shift.", "The charges' crossing (+3/+1) lies 2.47 eV above the valence-band top. The level (+1/0) is shallow: no supercell had that charge, and a hydrogen-like model with a calculated band mass of 0.41 free-electron masses binds it by roughly 0.071 eV.", "At a charge of +3, it has 4 O at 1.87 to 2.14 Å. At a charge of +1, it has 3 O at 1.82 to 2.04 Å, and one O atom has moved 1.0 Å off its site. At a charge of +2 the defect has the localised electron. 31% of its orbital is on one As, with 48% in all on five O nearby. The As's 6 bonds to O, of 1.73 to 2.21 Å, lengthen by between 0.01 and 0.34 Å. At one O, the angle between its two bonds closes from 133° to 125°. Another bond of 2.14 Å, between one As and one O, lengthens by 0.23 Å.", "By these energies the crystal can't form from O₂ at 1000 K and 1 bar (−1.10 eV for O), so the growth that needs the least of that gas is taken, whether or not it is the best. From its element at 0 K, whatever else that would form, it costs 1.65 eV less.", "The following capture's numbers are only for information, and aren't settled, since the energy of one of its two charges isn't. At a charge of +2 the defect can capture a hole from the valence-band top, which frees 1.91 eV. The atoms then move, by 4.6 amu^½ Å in mass-weighted distance, and give 1.28 eV to phonons, so the emission peaks at 0.63 eV. Of that relaxation, 0.27 eV is the correction for the cell's size, mostly for the ions' polarisation beyond it. The motion and its forces are only those within the cell. By the forces that set off that motion, the phonons' mean energy is 68 meV, and so the Huang–Rhys factor is 19. That makes the band 0.70 eV wide at half its height in the cold, and 0.75 eV at 300 K. The two states' parabolas cross 0.08 eV up, which is the classical barrier to capture without light. Any error in HSE06's gap passes into these energies.", "No run was made at a charge of 0, so a deeper state there isn't ruled out. No run was made at a negative charge, since the search stops where PBEsol shows no level of the defect's own for more electrons, so such a state isn't ruled out. The search stops at a charge of +3, though the defect has more electrons to lose. So a level may be missing, and the formation energy too high where the Fermi level is low.", "At a charge of +2 the electron is loosely trapped. In our tests such ones came out up to 1.1 eV deeper than in HSE06, so that charge's energy and levels aren't settled. That charge may be the lowest in mid-gap, so the energy there isn't settled.", "These numbers aren't settled, and are only for information. The charges that came out stable are +3, +2, +1 and 0. With the Fermi level at the valence-band top, the formation energy came out at −1.93 eV at a charge of +2. A localised carrier's energy is from an orbital of the distorted cell without it, and moves with its band edge from r²SCAN to HSE06. Counted from the valence-band top, the runs put the level (+3/+2) at 1.91 eV and the level (+2/+1) at 3.03 eV. In mid-gap the formation energy came out at 1.81 eV.", "With the Fermi level less than 1.28 eV above the valence-band top its energy is below zero, so it would form until it had pushed the Fermi level back.", "The size correction reaches 2.5 eV, so the energy at a charge of +3 is less sure. Only its likeliest places were calculated, so a lower one may have been missed. Only the nearest neighbours are listed, so longer bonds may be left out. HSE06 often makes so wide a gap too narrow, by a few tenths of an eV or, in the widest, by over 2 eV, so levels may lie further from one edge or both than is given, and one just inside the true gap may be missed. The edges' error also passes into the formation energies of charged states, and of those with a shallow or localised carrier."], "on_the_method": {"known_error": "This sort of defect wasn't checked systematically, but donors' levels deeper than 0.1 eV were 0.4 eV from measured ones on average, and anion vacancies' 0.6 eV; formation energies were 0.5 eV off for Schottky and Frenkel pairs, nearly all in halides, and a like calculation of neutral oxygen vacancies was 0.8 eV off."}}, "run_times": {"this_property": ["Our DFT code, r²SCAN single point (28 atoms, 45 k-points): 20 s on 4 vCPUs (Intel Xeon).", "Our DFT code, HSE06 single point (28 atoms, 45 k-points): 86 s on 16 vCPUs (AMD EPYC).", "Our DFT code, r²SCAN single point with band energies (28 atoms, 72 k-points, bands at 4 k-points): 37 s on 4 vCPUs (Intel Xeon).", "Our DFT code, r²SCAN DFPT Γ-point phonons, permittivity and Born charges with their ground state (28 atoms, 54 k-points, further k-points of its own for the field's response): 2.8 min on 16 vCPUs (AMD EPYC).", "pydefect, finite-size charge corrections, 26 runs: 2 to 5 s each on 4 vCPUs (AMD EPYC), summing to 63 s.", "Its runs, timed or not, include those on the perfect crystal, and any on an element, but not those behind its hull of competing phases."]}}